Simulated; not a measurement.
{"formula": "CaY3Ti4O12", "space_group": "P1", "property": "surface energy and band edges", "of": {"face": "(0 1 1)", "terminations": ["O, with half a plane of O at 0.13 Å and Y at 0.47 Å beneath it as cut", "O, with half a plane of O at 0.11 Å and Y at 0.41 Å beneath it as cut"]}, "method": {"name": "r²SCAN+U (U = 1.4 eV on Ti) on a slab", "program": "dft"}, "notes": ["The cut isn't flat, but goes round some atoms.", "The slab's two sides differ, so its energy and stress are their means, and any pair of numbers is in the order of the terminations.", "With a U, the d or f electrons at a face may have several states, and no other was sought.", "The slab is bare and stoichiometric. A learned potential (PET-OMat) chose its cut.", "The remaining notes are on the crystal's structure and ground state.", "r²SCAN+U can choose the wrong magnetic order, or give one to a crystal that really has none.", "A U can give moments to a compound with one d electron that really has none, as it does the metal SrVO₃, and VO₂, whose ions really pair.", "With a U, an order of the d orbitals can distort a crystal far more than it really does."], "caution": "Some of these results are doubtful; see the notes after them.", "structure": {"cell": {"a": 5.355, "b": 5.631, "c": 7.667, "alpha": 89.85, "beta": 89.94, "gamma": 89.98}, "sites": [["Ca", "1a", 0, 0, 0], ["Y", "1a", 0.4662, 0.5074, 0.9986], ["Y", "1a", 0.5052, 0.3702, 0.5043], ["Y", "1a", 0.968, 0.8672, 0.5053], ["Ti", "1a", 0.4833, 0.9393, 0.7532], ["Ti", "1a", 0.4843, 0.9397, 0.249], ["Ti", "1a", 0.9883, 0.4352, 0.7537], ["Ti", "1a", 0.9877, 0.4359, 0.2501], ["O", "1a", 0.0998, 0.4756, 0.4961], ["O", "1a", 0.1874, 0.7451, 0.8003], ["O", "1a", 0.1966, 0.7422, 0.1983], ["O", "1a", 0.2998, 0.2571, 0.7993], ["O", "1a", 0.3094, 0.2428, 0.1979], ["O", "1a", 0.3671, 0.9809, 0.495], ["O", "1a", 0.5866, 0.8998, 0.0111], ["O", "1a", 0.6792, 0.6468, 0.3174], ["O", "1a", 0.6844, 0.6281, 0.6989], ["O", "1a", 0.7817, 0.1301, 0.3178], ["O", "1a", 0.7869, 0.1276, 0.6937], ["O", "1a", 0.8704, 0.4063, 0.0095]], "relaxed_in": "r²SCAN+U (U = 1.4 eV on Ti)", "starting_structure": "a calculated one from the Materials Project", "slab": {"atoms": 100, "thickness_A": 22.7, "surface_cell": {"a": 5.36, "b": 9.5, "gamma": 90.0}}}, "values": {"mean_surface_energy_J_per_m2": null, "ionisation_energy_eV": null, "electron_affinity_eV": null}, "ground_state": {"method": "r²SCAN+U", "program": "dft", "energy_above_hull_meV_per_atom": 0, "magnetic_order": "ferrimagnetic", "kind_of_order_is_decided_in_this_method": false}, "notes_on_the_results": {"notes": ["Those differ slightly, which adds to the error of any difference between the runs, and can by itself fail a check.", "As cut, the slab has an electric field inside, from a polar cut or from charge that passes between its sides, and it wasn't relaxed. Another termination of this face needn't have one. Such a field tilts a slab's levels, and makes its energy depend on its thickness. So its figures are unreliable, and none is given as a value.", "The cut breaks 11.8 Ti–O (1.98 to 2.11 Å), 11.8 Y–O (2.26 to 2.66 Å) and 3.9 Ca–O (2.39 to 2.63 Å) bonds per nm², for the two new faces together.", "The remaining notes are on the crystal's structure and ground state.", "The crystal's relaxation began in space group Pm with 20 atoms in the primitive cell, and didn't keep that symmetry.", "Against the structure on which the magnetic orders were first compared, the lowest one's relaxation shifts atoms by up to 0.09 Å."], "on_the_method": {"known_error": "None applies, since it gives no value."}}, "run_times": {"this_property": ["The learned potential PET-OMat, first guess at the structure, which DFT may not use (20 atoms): 8 s on 4 vCPUs (AMD EPYC).", "The learned potential PET-OMat, screening and relaxations of candidate slabs, 5 runs: from 66 s (at most 96 atoms, 1 face) to 7.3 min (at most 96 atoms, 15 faces) on 16 vCPUs, summing to 15 min.", "r²SCAN+U single point, 22 runs (spin-polarised): from 41 s (20 atoms, 144 k-points) to 61 min (60 atoms, 110 k-points, cell with vacuum) on 16 vCPUs, summing to 4.2 h.", "r²SCAN+U relaxation in a fixed cell, 6 runs (spin-polarised): from 76 s (20 atoms, 140 k-points, 8 steps) to 9.9 min (60 atoms, 35 k-points, cell with vacuum, 6 steps) on 16 vCPUs, summing to 36 min.", "r²SCAN+U relaxation in a fixed cell, with its SCF unconverged (60 atoms, 20 k-points, spin-polarised, cell with vacuum): 29 min on 16 vCPUs (Intel Xeon).", "r²SCAN+U relaxation in a fixed cell (60 atoms, 20 k-points, spin-polarised, cell with vacuum, 10 steps): 2.3 h on 32 vCPUs (Intel Xeon).", "r²SCAN+U relaxation in a fixed cell (60 atoms, 49 k-points, spin-polarised, cell with vacuum, 2 steps): 64 min on 16 vCPUs (Intel Xeon).", "r²SCAN+U single point, 3 runs (60 atoms, spin-polarised, cell with vacuum): from 49 min to 58 min (both of those: 80 k-points) on 32 vCPUs (Intel Xeon), summing to 2.6 h.", "r²SCAN+U single point, 2 runs (60 atoms, 20 k-points, spin-polarised, cell with vacuum): 23 to 34 min each on 16 vCPUs (Intel Xeon).", "HSE06 single point with band energies (20 atoms, 32 k-points, bands at 3 k-points, spin-polarised): 2.5 min on 16 vCPUs (AMD EPYC).", "r²SCAN+U single point with band energies, 2 runs (20 atoms, bands at 1 k-point, spin-polarised): 21 s (32 k-points) and 39 s (80 k-points) on 16 vCPUs (Intel Xeon).", "HSE06 single point, 2 runs (40 atoms, spin-polarised, cell with vacuum): 1.8 h (12 k-points) and 5.2 h (16 k-points) on 16 vCPUs (Intel Xeon).", "Together these used 390 vCPU-hours.", "These runs were for 8 cuts of its faces together."]}}